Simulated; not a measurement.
{"formula": "Rb3CaMn2Br9", "space_group": "P-3m1", "property": "magnetic ordering temperature, exchange couplings and magnons", "method": {"name": "r²SCAN+U+rVV10 (U = 1.7 eV on Mn) fit to collinear orders' energies, with a classical Monte Carlo", "program": "The DFT code and UppASD 6.0.2", "known_error": "On oxides and fluorides with a U it was mostly too low, and came within a quarter of the measured ordering temperature for 7 of 9 in our first test but only 1 of 11 in a second, where it gave 0.1 to 2 times the measured one, and it was far too high for a ferromagnetic iodide."}, "notes": ["The couplings are from the energies of collinear orders, with the relaxed crystal held. 11 runs were made, in cells of up to 30 atoms. The k-meshes have 9 to 18 points.", "The magnons are from linear spin-wave theory without anisotropy.", "The Curie–Weiss temperature is much rougher than an ordering temperature, and can have the wrong sign where couplings compete.", "A coupling's neighbours are the number of such pairs that an atom of its first site has, on average.", "With the same couplings, quantum spins S would have mean-field and Curie–Weiss temperatures (S + 1)/S times as large as these classical ones.", "With a U the couplings and magnons may still be too strong. Classical spins order too low, which can hide that in the temperature.", "The remaining notes are on the crystal's structure and ground state.", "In our tests on five chlorides and bromides, the gap in r²SCAN with a U was up to 1.5 eV too narrow.", "r²SCAN+U+rVV10 can choose the wrong magnetic order, or give one to a crystal that really has none."], "structure": {"cell": {"a": 7.666, "c": 9.41}, "sites": [["Rb", "1a", 0, 0, 0], ["Rb", "2d", "1/3", "2/3", 0.3275], ["Ca", "1b", 0, 0, 0.5], ["Mn", "2d", "1/3", "2/3", 0.8394], ["Br", "3e", 0.5, 0, 0], ["Br", "6i", 0.1715, 0.8285, 0.6746]], "relaxed_in": "r²SCAN+U+rVV10 (U = 1.7 eV on Mn)", "starting_structure": "a calculated one from the Alexandria database"}, "values": {"neel_temperature_K": 26, "mean_field_temperature_K": 57, "curie_weiss_temperature_K": -69, "model_keeps_the_order": true, "magnon_bandwidth_meV": 5.6, "fastest_magnon_speed_km_per_s": 2.6, "slowest_magnon_speed_km_per_s": 1.4, "mean_spins_with_what_they_induce_μB": {"Mn": 5.0}, "chief_couplings": [{"pair": "Mn–Mn", "distance_Å": 5.36, "neighbours": 3, "spins": "opposed", "J_meV": -5.3}, {"pair": "Mn–Mn", "distance_Å": 7.67, "neighbours": 6, "spins": "parallel", "J_meV": -0.24}, {"pair": "Mn–Mn", "distance_Å": 7.77, "neighbours": 3, "spins": "opposed", "J_meV": -0.13}]}, "ground_state": {"method": "r²SCAN+U+rVV10", "program": "dft", "energy_above_hull_meV_per_atom": 29, "magnetic_order": "antiferromagnetic"}, "notes_on_the_results": {"notes": ["They are fitted to E = −Σ J e·e over pairs of unit vectors, so a positive J favours parallel spins. There are 4 couplings, out to 9.4 Å, which take in those of longer bonds. Of the couplings, 1 is too small to tell from none, and taken as none. The fit misses the energies by 0.14 meV per spin, where those energies span 16 meV per spin.", "All of one atom's couplings add up to: Mn +14.8 meV. In such a sum each counts as positive where it favours this order. In the model, parallel spins lie 16 meV per spin above this order, with the structure held.", "In the model this order is stable against every small turn, so no spiral, canting or other order lies lower."]}, "run_times": {"this_property": ["r²SCAN+U+rVV10 single point, 2 runs (15 atoms, 18 k-points, spin-polarised): 20 to 25 s each on 4 vCPUs (Intel Xeon).", "r²SCAN+U+rVV10 single point, 9 runs (30 atoms, spin-polarised): from 10 s (9 k-points) to 50 s (12 k-points) on 16 vCPUs (Intel Xeon), summing to 3.6 min.", "UppASD, classical Heisenberg Monte Carlo temperature scan with the model's ground state and spin waves (2 spins and 12 couplings per cell, supercells of some thousands of spins): 21 s on 16 vCPUs (AMD EPYC).", "Together these used 66 vCPU-minutes."]}}